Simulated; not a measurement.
{"formula": "Y2Mo4O15", "space_group": "P2_1/c", "property": "relaxed structure and ground state", "method": {"name": "LAK", "program": "VASP 6.6.1", "in_general": "The crystal is relaxed with density functional theory in VASP, a plane-wave PAW code, using LAK, a meta-GGA functional, with spin. DFT starts from a learned potential's guess (PET-MAD or PET-OMat) where that lies near the starting structure, and from the starting structure too where the guess goes far. A few collinear magnetic orders are tried wherever a moment survives, and the relaxation keeps the starting symmetry unless such an order lowers it. All this is at 0 K, for perfectly ordered crystals, without zero-point energy, spin–orbit coupling, a Hubbard U or long-range dispersion forces. VASP gives the energies, forces and stresses, and our own optimiser moves the atoms and the cell, with the stress corrected for the finite cutoff."}, "values": {"volume_Å3_per_atom": 16.15, "density_g_per_cm3": 3.92, "formation_energy_eV_per_atom": -2.693, "band_gap_eV": 3.81, "least_direct_gap_eV": 3.88, "magnetic_order": "none"}, "structure": {"cell": {"a": 6.898, "b": 9.621, "c": 10.606, "beta": 105.46}, "sites": [["Y", "4e", 0.2876, 0.0232, 0.7236], ["Mo", "4e", 0.124, 0.0951, 0.1556], ["Mo", "4e", 0.4193, 0.7419, 0.9894], ["O", "2a", 0, 0, 0], ["O", "4e", 0.0534, 0.0279, 0.2903], ["O", "4e", 0.1095, 0.224, 0.6446], ["O", "4e", 0.2605, 0.6354, 0.3842], ["O", "4e", 0.2775, 0.6519, 0.0796], ["O", "4e", 0.3786, 0.0566, 0.1819], ["O", "4e", 0.3814, 0.1709, 0.8987], ["O", "4e", 0.4793, 0.1252, 0.6035]], "relaxed_in": "LAK", "starting_structure": "a measured one from the Crystallography Open Database", "before_relaxation": {"space_group": "P2_1/c", "cell": {"a": 6.819, "b": 9.591, "c": 10.53, "beta": 105.59}, "sites": [["Y", "4e", 0.2874, 0.023, 0.7232], ["Mo", "4e", 0.1211, 0.0951, 0.1561], ["Mo", "4e", 0.4183, 0.7432, 0.9887], ["O", "2a", 0, 0, 0], ["O", "4e", 0.0547, 0.028, 0.2933], ["O", "4e", 0.1112, 0.2242, 0.6464], ["O", "4e", 0.2545, 0.6345, 0.3824], ["O", "4e", 0.2776, 0.6528, 0.0796], ["O", "4e", 0.3781, 0.0569, 0.1832], ["O", "4e", 0.3824, 0.1682, 0.8995], ["O", "4e", 0.4782, 0.127, 0.6028]]}}, "measured": ["Measured at an unlisted temperature: a = 6.819 Å, b = 9.591 Å, c = 10.530 Å and β = 105.59° (Laufer et al., New Journal of Chemistry, 2013; COD 7054112). The relaxed volume is 2.3% larger. In the measured cell, the relaxed fractional coordinates put every atom within 0.05 Å of its measured place."], "notes_on_the_results": {"notes": ["Relaxed Y₂Mo₄O₁₅: space group P2_1/c, 42 atoms in the primitive cell, 16.15 Å³ per atom, 3.92 g/cm³", "Neighbours: Y has 7 O at 2.26 to 2.38 Å. Mo1 and Mo2 have 4 O at 1.74 to 1.88 Å [MoO₄ tetrahedron, angles 104 to 115°]. O1 has 2 Mo at 1.88 Å (180° apart). O2, O3, O4, O5, O6, O7 and O8 have 1 Mo at 1.74 to 1.78 Å and 1 Y at 2.26 to 2.38 Å. The shortest Y–Mo distance is 3.60 Å and Mo–Mo 3.76 Å.", "Formation energy: −2.693 eV per atom, from hcp Y (space group P6_3/mmc, ferromagnetic in LAK, unlike the real metal), bcc Mo (space group Im-3m) and O₂ molecules.", "Magnetism: no moments survive from a start with parallel spins.", "Band gap (LAK): 3.81 eV, indirect, from the zone-boundary point k = (0.5, 0, 0) to Γ. The least direct gap is 3.88 eV, at the zone-boundary point k = (0.5, 0, 0). Here k is in the reciprocal axes of the conventional cell."]}, "run_times": {"this_calculation": ["The learned potential PET-MAD, first guess at the structure, which DFT may not use (42 atoms): 17 s on 4 vCPUs (AMD EPYC).", "VASP, LAK single point, 2 runs (42 atoms): 9.9 min (36 k-points) and 20 min (12 k-points, spin-polarised, light settings) on 16 vCPUs.", "The learned potential PET-OMat, finite-difference Hessian to precondition DFT's relaxation (42 atoms): 16 s on 4 vCPUs (Intel Xeon).", "VASP, LAK relaxation (42 atoms, 12 k-points, 5 steps): 20 min on 16 vCPUs (Intel Xeon).", "VASP, LAK single point with band energies (42 atoms, 16 k-points, bands at 57 k-points): 57 min on 16 vCPUs (AMD EPYC).", "Together these used 28 vCPU-hours."]}}